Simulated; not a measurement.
{"formula": "Y2MgPdO6", "space_group": "P2_1/c", "property": "large polarons", "method": {"name": "r²SCAN, by Fröhlich's model and Feynman's solution of it, from the band masses, the Born charges and the vibrations at Γ", "program": "dft", "known_error": "In our tests on six simple semiconductors and halides, the electrons' coupling lay within 20% of the value that follows from measurements in five (listed by Devreese, arXiv:cond-mat/0004497) and was half of it in CuCl (whose measured phonon we took from memory), and holes, edges of d or f bands and compounds of Pb, Bi or Po weren't tested."}, "notes": ["Masses are in electron masses, at the polar phonons' energy from each band edge, and α is the Fröhlich coupling. The model leaves out short-range forces, which can trap a carrier whatever its α.", "Here k is in the reciprocal vectors of the cell that is given.", "The remaining notes are on the crystal's structure and ground state.", "In our tests on compounds of Rh, Ir, Pd, Pt or Au with oxygen or a halogen, the gap in r²SCAN was typically 30 to 50% narrower than HSE06's, which may itself be too wide."], "structure": {"cell": {"a": 5.297, "b": 5.638, "c": 9.262, "beta": 124.62}, "sites": [["Y", "4e", 0.2697, 0.0723, 0.7491], ["Mg", "2a", 0, 0, 0], ["Pd", "2d", 0.5, 0, 0.5], ["O", "4e", 0.1364, 0.044, 0.2532], ["O", "4e", 0.2502, 0.6927, 0.0576], ["O", "4e", 0.3743, 0.1991, 0.06]], "relaxed_in": "r²SCAN", "starting_structure": "a calculated one from the Alexandria database"}, "values": {"electron_frohlich_coupling": 3.59, "electron_polaron_binding_meV": 224, "electron_polaron_mass_m_e": 7.2, "hole_frohlich_coupling": null, "hole_polaron_binding_meV": null, "hole_polaron_mass_m_e": null, "mean_longitudinal_polar_phonon_meV": 60}, "ground_state": {"method": "r²SCAN", "program": "dft", "energy_above_hull_meV_per_atom": 10, "magnetic_order": "none"}, "notes_on_the_results": {"notes": ["ε∞ is 5.22 and ε₀ is 15.9, and 1/ε∞ − 1/ε₀, as a mean over directions, is 0.128. The longitudinal polar modes that screen most lie between 30 and 85 meV.", "Electrons, at the zone-boundary point k = (0.5, 0.5, −0.5): the conductivity mass is 3.0, and α uses ⟨√m⟩² = 3.2, over 2 bands. Summed over the polar modes, α is 3.59, and with a mean phonon of 59 meV the length √(ħ/2mω) is 4.5 Å. The polaron is bound by 224 meV, and its mass is 7.2. The bands' mixing, which is left out, would make the polaron heavier. By direction and band, the masses run from about 1.6 to 5.0 or more, so one mass stands for them only roughly. So heavy a carrier, with so short a length, may really be a small polaron, which this model doesn't describe.", "Holes, at the zone-boundary point k = (0.5, 0.5, −0.5): the conductivity mass is 2.5, and α uses ⟨√m⟩² = 2.5, over 2 bands. Summed over the polar modes, α is 3.17, and with a mean phonon of 60 meV the length √(ħ/2mω) is 5.0 Å. The polaron is bound by 198 meV, and its mass is 4.9. The bands' mixing, which is left out, would make the polaron heavier. So heavy a carrier, with so short a length, may really be a small polaron, which this model doesn't describe. None of these numbers for the holes counts as a value, since in r²SCAN another valley at a point near k = (0.5, 0, 0), or a flat stretch of the band, lies within 0.05 eV of their edge, and the model leaves that out."]}, "run_times": {"this_property": ["r²SCAN DFPT Γ-point phonons, permittivity and Born charges with their ground state (20 atoms, 72 k-points, further k-points of its own for the field's response): 3.1 min on 16 vCPUs (Intel Xeon).", "r²SCAN single point with band energies (20 atoms, 48 k-points, bands at 105 k-points): 11 s on 16 vCPUs (Intel Xeon).", "r²SCAN single point with band energies, 4 runs (20 atoms, 48 k-points): from 9 s (bands at 5 k-points) to 33 s (bands at 20 k-points) on 4 vCPUs, summing to 72 s.", "Together these used 57 vCPU-minutes."]}}